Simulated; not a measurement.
{"formula": "CsPbBr3", "space_group": "Pnma", "property": "the elastic constants, and the bulk, shear and Young's moduli", "method": {"name": "small strains, starting from the crystal as relaxed in vdW-DF3-opt2", "program": "VASP 6.6.1", "run_in": "vdW-DF3-opt2", "as_run": ["VASP strained the relaxed crystal, in vdW-DF3-opt2."], "by_quantity": ["bulk modulus: vdW-DF3-opt2, Hill's mean"], "in_general": "The cell is strained slightly along each independent direction, its atoms are relaxed, and the elastic constants are read from the stresses, in the ground state's own method and magnetic order. The moduli are Hill's means for a dense polycrystal at 0 K. They say how a perfect crystal gives at first, and nothing of when it yields or breaks. Our DFT code, VASP or ABINIT gives the forces and stresses, and our own scripts fit the constants to them. Outside our DFT code they also relax the atoms, and they correct VASP's stress for its cutoff."}, "notes": ["VASP strained the relaxed crystal, in vdW-DF3-opt2."], "caution": "Some of these results are doubtful; see the notes after them.", "structure": {"cell": {"a": 8.518, "b": 11.757, "c": 7.785}, "sites": [["Cs", "4c", 0.0813, 0.25, 0.4686], ["Pb", "4a", 0, 0, 0], ["Br", "4c", 0.4946, 0.25, 0.5746], ["Br", "8d", 0.192, 0.5387, 0.6811]], "relaxed_in": "vdW-DF3-opt2", "starting_structure": "a measured one from the Crystallography Open Database"}, "values": {"bulk_modulus_in_GPa": 18, "shear_modulus_in_GPa": 7, "Young's_modulus_in_GPa": 18}, "notes_on_the_results": {"notes": ["Elastic constants in GPa (atoms relaxed under strains of about 1%, x along a and y in the plane of a and b): C₁₁ = 31.9, C₁₂ = 13.4, C₁₃ = 17.3, C₂₂ = 38.9, C₂₃ = 13.5, C₃₃ = 16.3, C₄₄ = 6.0, C₅₅ = 12.0, C₆₆ = 7.6.", "A polycrystal, by Hill's mean: bulk modulus 17.7 GPa, shear modulus 6.7 GPa, Young's modulus 17.9 GPa, Poisson's ratio 0.33. The crystal is so anisotropic that the mean is only a rough guide, since Reuss's and Voigt's bounds put the shear modulus between 5.5 and 8.0 GPa."]}, "run_times": {"this_calculation": ["The learned potential PET-OMat, finite-difference Hessian to precondition DFT's relaxation, 7 runs (20 atoms): 9 to 11 s each on 4 vCPUs (AMD EPYC), summing to 74 s.", "VASP, vdW-DF3-opt2 relaxation in a fixed cell for the elastic constants, 7 runs (20 atoms, 24 k-points): from 4.6 min (2 steps) to 7.5 min (3 steps) on 32 vCPUs, summing to 41 min.", "Together these used 22 vCPU-hours."]}}